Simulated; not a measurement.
{"material": "amorphous Si₃₄Ge₃₃Se₃₃", "nominal_atomic_percent": {"Ge": 33.0, "Se": 33.0, "Si": 34.0}, "how_its_cells_were_made": "A learned potential (a NEP) cooled 6 melts of about 100 atoms (starting temperature 1200 K) at 0.7 K/ps, under 0.3 GPa, and another, PET-MAD, annealed them. VASP, in r²SCAN+rVV10 without spin, then relaxed each glass's atoms and volume at 0 K. The melts were cooled under a load, which was chosen to bring six trial glasses near their measured densities. So fast a quench leaves more disorder than a real glass has, and the composition may really crystallise or unmix.", "cells": 6, "density": {"method": "The volume that VASP's r²SCAN+rVV10 gave after the learned potential's quench.", "known_error": "It was about 4% under the measured density in 32 chalcogenide glasses and films.", "g_per_cm3": 3.98}, "thermal_conductivity": {"method": "Calculated by the harmonic theory of Allen and Feldman, in r²SCAN+rVV10 without spin, by our plane-wave PAW DFT code. That relaxed each cell's atoms again at its volume, to 0.003 eV/Å, and found its force constants by perturbation theory, at 300 eV and Γ. They were interpolated to 4×4×4 wavevectors, with the long-ranged forces of the Born charges. Those forces are left out in cells 1 and 3, and the levels there are smeared by 0.05 eV. A mode's diffusivity sums its couplings to the others by the heat flux, and we gave that sum's delta function a Gaussian's standard deviation of 0.57 to 0.61 meV, which is four spacings of the lower half of the modes. The modes have Bose–Einstein statistics, and the structure is frozen at every temperature. Anharmonicity, the long free paths of sound waves, any electrons' heat and a film's interfaces are left out.", "known_error": "It usually reads low, and it failed its check on changes. For about 35 chalcogenide glasses and films at room temperature, it gave a median of about 0.75 of the measured value, and 0.6 to 1.15 for eight in ten. Most bulk selenides read about 0.7, as did Ge₂Sb₂Te₅, the best-measured film, while one laboratory's films and two Te-rich glasses mostly read high. It followed the changes among bulk Ge–Ga–Se glasses, but among like tellurides it did worse than assuming none. Other temperatures are unchecked, and many such glasses soften or crystallise below 600 K.", "numerical_tests": "In tests on about ten chalcogenide cells, another k-point moved the value at 300 K by up to 4%, and the recommended 500 eV by about 1% at most. Leaving out the Born charges' forces lowered it by 2 to 6%. VASP's force constants, with our own sum, gave 7% more in one cell. Twice the atoms moved GeSe₂'s by −1 ± 3%.", "at_300_k_w_per_m_k": 0.241, "its_standard_error_over_the_cells": 0.005, "by_cell_at_300_k_w_per_m_k": {"1": 0.232, "2": 0.233, "3": 0.238, "4": 0.262, "5": 0.234, "6": 0.246}, "thermal_diffusivity_at_300_k_mm2_per_s": 0.161, "by_temperature_w_per_m_k": {"100 K": 0.199, "150 K": 0.221, "200 K": 0.232, "250 K": 0.238, "300 K": 0.241, "400 K": 0.244, "500 K": 0.246, "600 K": 0.247}, "notes_on_the_results": {"cautions": ["Cell 1: Its response to a field was very uneven, or off by over 10% by the program's estimate, so it was run again without the field.", "Cell 3: Its response to a field was very uneven, or off by over 10% by the program's estimate, so it was run again without the field."]}}, "minimum_thermal_conductivity": {"method": "Cahill and Pohl's formula, for comparison, with the speeds of sound from Voigt's averages of VASP's r²SCAN+rVV10 elastic constants. For those a learned potential proposed how the ions follow a strain.", "known_error": "It reads high. For about 35 chalcogenides, the value at 300 K was a median 1.3 times the measured one, and 1.1 to 2.1 for eight in ten. Such cells' Young's moduli average about 14% under the measured ones, so the speeds are probably a little low.", "longitudinal_and_transverse_speeds_km_per_s": [3.96, 2.28], "at_300_k_w_per_m_k": 0.53, "at_high_temperature_w_per_m_k": 0.56}, "thermodynamics": {"method": "Our harmonic sums over the same r²SCAN+rVV10 modes of our DFT code, at constant volume.", "known_error": "They weren't checked against measurements. They leave out anharmonicity, expansion, the glass transition and the configurational entropy.", "heat_capacity_j_per_g_k": {"100 K": 0.228, "150 K": 0.294, "200 K": 0.334, "250 K": 0.359, "300 K": 0.375, "400 K": 0.392, "500 K": 0.401, "600 K": 0.406}, "vibrational_entropy_at_300_k_j_per_k_and_mole_of_atoms": 31.8, "zero_point_energy_mev_per_atom": 39.6}, "vibrations": {"method": "Our sums over the same harmonic r²SCAN+rVV10 modes and Allen–Feldman diffusivities of our DFT code, with the cells pooled. A participation ratio is 1 where all atoms share a mode's energy equally.", "known_error": "They weren't checked against measurements. In four cells of various glasses, VASP's wavenumbers agreed within about 5 cm⁻¹ (root mean square). So small a cell describes the lowest band poorly, and overstates a localised mode's participation ratio.", "columns": ["per cent of the modes", "their mean diffusivity in mm²/s", "per cent of the conductivity at 300 K", "their mean participation ratio at Γ", "per cent of the infrared intensity at Γ, by the Born charges of cells 2, 4, 5 and 6"], "by_wavenumber_per_cm": {"0 to 50": [5.9, 0.511, 20.8, 0.22, 0.8], "50 to 100": [20.6, 0.275, 38.8, 0.38, 5.1], "100 to 150": [17.6, 0.183, 21.7, 0.4, 6.8], "150 to 200": [9.3, 0.135, 8.1, 0.31, 9.6], "200 to 250": [11.3, 0.075, 5.3, 0.22, 12.2], "250 to 300": [8.1, 0.04, 2.0, 0.15, 12.2], "300 to 350": [5.1, 0.025, 0.7, 0.1, 7.6], "350 to 400": [8.8, 0.03, 1.4, 0.09, 19.2], "400 to 450": [7.7, 0.025, 0.9, 0.08, 20.4], "450 to 500": [4.4, 0.015, 0.3, 0.07, 4.8], "500 to 550": [1.2, 0.002, 0.0, 0.04, 1.3], "550 to 600": [0.1, 0.0, 0.0, 0.03, 0.0]}}, "dielectric_response": {"method": "Perturbation theory in r²SCAN+rVV10 by our DFT code, on one shifted k-point, with the ions' part from the harmonic modes at Γ. One soft mode can dominate that part in a cell, so these are medians over cells 2, 4, 5 and 6.", "known_error": "These weren't checked against measurements, and defect levels in a quenched cell's gap can inflate them. In 99 chalcogenide cells the electronic constant was a median 6% above that of a method in VASP, and the static one 9%. In cells 2, 4, 5 and 6, the program warned that the k-points may be too few for this response.", "electronic_dielectric_constant": 12.1, "static_dielectric_constant": 15.5, "mean_born_charges_e": {"Ge": 0.66, "Se": -1.71, "Si": 1.02}}, "run_times": ["r²SCAN+rVV10 relaxation, perturbation theory with a field and Allen–Feldman sums in our DFT code, 6 runs (100 atoms): 603 to 836 s each on 16 vCPUs (AMD EPYC).", "r²SCAN+rVV10 relaxation, perturbation theory and Allen–Feldman sums in our DFT code, 2 runs (100 atoms): 551 to 705 s each on 16 vCPUs (AMD EPYC)."]}